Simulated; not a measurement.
{"formula": "CrTe2F", "space_group": "R-3m", "property": "relaxed structure and formation energy", "method": {"name": "r²SCAN+rVV10", "program": "dft"}, "notes": ["A learned potential took the relaxation's first steps, and DFT finished it. No distortion of lower symmetry was looked for, except any that an order of spins or orbitals brings, so the crystal may be unstable against one.", "The values with spin–orbit coupling rest on a further run, with no atom moved and the spins started along c. All the others leave it out.", "The hull is built from a list of measured and predicted phases of these elements, in the same method. Most of those were relaxed by a learned potential and then loosely by DFT, which in a few left the potential's cell as it was.", "In our tests the cohesive energies of 22 transition metals missed by 0.4 eV per atom on average, and a compound carries its elements' errors in proportion.", "The states at the Fermi level are averaged over about 0.1 eV.", "Our list of phases has no other structure of this formula, so none was compared.", "r²SCAN+rVV10 can give a metal moments that are too large, or that the real one lacks, and can choose the wrong order."], "caution": "Some of these results are doubtful; see the notes after them.", "structure": {"cell": {"a": 4.084, "c": 21.58}, "sites": [["Cr", "3a", 0, 0, 0], ["Te", "6c", 0, 0, 0.395], ["F", "3b", 0, 0, 0.5]], "relaxed_in": "r²SCAN+rVV10", "before_relaxation": {"source": "a calculated one from the Alexandria database", "space_group": "R-3m", "cell": {"a": 4.226, "c": 21.794}, "sites": [["Cr", "3a", 0, 0, 0], ["Te", "6c", 0, 0, 0.395], ["F", "3b", 0, 0, 0.5]]}}, "values": {"formation_energy_eV_per_atom": -0.639, "energy_above_hull_meV_per_atom": 596, "cohesive_energy_eV_per_atom": 3.05, "band_gap_eV": 0.0, "states_at_fermi_level_per_eV_per_atom": 0.4, "unenhanced_sommerfeld_coefficient_mJ_per_K2_per_mol_of_atoms": 0.94, "density_g_per_cm3": 5.21, "volume_Å3_per_atom": 25.97, "magnetic_order": "ferromagnetic", "kind_of_order_is_decided_in_this_method": true, "net_moment_μB_per_formula_unit": 2.96, "formation_energy_with_spin_orbit_eV_per_atom": -0.641, "band_gap_with_spin_orbit_eV": 0.0, "states_at_fermi_level_with_spin_orbit_per_eV_per_atom": 0.4, "dimensions_of_bonding": 3, "is_polar": false, "nearest_neighbours_Å": {"Te–F": 2.27, "Cr–Te": 2.71}, "neighbours": {"Cr": "6 Te at 2.71 Å [CrTe₆ octahedron, angles 82 to 98°]", "Te": "1 F at 2.27 Å and 3 Cr at 2.71 Å", "F": "2 Te at 2.27 Å (180° apart)"}, "lowest_mixture_of_other_formulas": [{"formula": "Cr5Te8", "space_group": "C2/m", "share_of_atoms": 0.433, "formation_energy_eV_per_atom": -0.442, "structure_is_from": "the Materials Project"}, {"formula": "CrF3", "space_group": "R-3c", "share_of_atoms": 0.333, "formation_energy_eV_per_atom": -3.133, "structure_is_from": "the Materials Project"}, {"formula": "Te", "share_of_atoms": 0.233}], "energy_above_that_mixture_meV_per_atom": 596}, "notes_on_the_results": {"notes": ["In a separate calculation of its elastic constants at 0 K, a strain lowered the structure's energy, so it came out mechanically unstable. These values are for it undistorted.", "The formation energy is relative to antiferromagnetic bcc Cr, trigonal Te and F₂ molecules."], "on_the_method": {"known_error": "On compounds with a large volume per atom in our tests, it missed measured formation enthalpies by 0.06 eV per atom and volumes by 1.7% on average. Its competing phases and elements may have used any of our builds. Put on one zero, their energies agreed within 0.13 meV per atom in nine of ten, but about one magnetic run in fifty ended in another state."}}, "run_times": {"relaxation_and_ground_state": ["The learned potential PET-OMat, first guess at the structure, which DFT may not use (4 atoms): 11 s on 4 vCPUs (AMD EPYC).", "r²SCAN+rVV10 single point, 4 runs (spin-polarised): from 6 s (4 atoms, 108 k-points) to 10 s (4 atoms, 432 k-points, light settings) on 4 vCPUs (AMD EPYC), summing to 34 s.", "r²SCAN+rVV10 single point, 6 runs (spin-polarised): from 8 s (8 atoms, 196 k-points, light settings) to 28 s (16 atoms, 400 k-points, light settings) on 16 vCPUs, summing to 91 s.", "r²SCAN+rVV10 relaxation, 2 runs (4 atoms, spin-polarised): 12 s (392 k-points, 6 steps) and 17 s (2,048 k-points, 5 steps) on 16 vCPUs (AMD EPYC).", "r²SCAN+rVV10 single point with band energies (4 atoms, 2,048 k-points, bands at 213 k-points, spin-polarised): 13 s on 16 vCPUs (AMD EPYC).", "r²SCAN+rVV10 single point with density of states (4 atoms, 1,372 k-points, spin-polarised): 12 s on 16 vCPUs (AMD EPYC).", "r²SCAN+rVV10+SOC single point with density of states (4 atoms, 1,372 k-points): 17 s on 16 vCPUs (AMD EPYC).", "Together these used 46 vCPU-minutes."]}}